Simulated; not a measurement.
{"formula": "Zr6TiBi2", "space_group": "P-62m", "property": "Bader charges", "method": {"name": "r²SCAN, with Bader's analysis of the density", "program": "our DFT code", "known_error": "In our tests on over 100 crystals, our DFT code's and VASP's mean charges of an element differed by 0.01 e in the median, and by about 0.3 e at most, in perchlorates, where our DFT code's match a calculation with all the electrons."}, "notes": ["Sites are numbered by element in the order of the structure's list, and are given only where an element's atoms differ by 0.05 e or more.", "A Bader charge is not an oxidation state: in a salt it's usually smaller, and in an alloy it also counts how the atoms share the space.", "Our own script averages the atoms' charges, and gives any maximum of the density on a bond between two like atoms of a non-metal or metalloid to those atoms.", "Electrons between the atoms, as in an electride, count as an atom's unless the density has a maximum there.", "The values leave out spin–orbit coupling."], "structure": {"cell": {"a": 7.842, "c": 3.926}, "sites": [["Zr", "3f", 0.3948, 0, 0], ["Zr", "3g", 0.7596, 0, 0.5], ["Ti", "1a", 0, 0, 0], ["Bi", "2d", "1/3", "2/3", 0.5]], "relaxed_in": "r²SCAN", "starting_structure": "a calculated one from the Open Quantum Materials Database"}, "values": {"mean_charges_e": {"Zr": 0.76, "Ti": -1.11, "Bi": -1.71}, "charges_of_unlike_sites_e": {"Zr1": 0.91, "Zr2": 0.61}, "mean_basin_volumes_Å3": {"Zr": 19.9, "Ti": 22.0, "Bi": 33.6}, "electrons_outside_the_atoms_per_formula_unit": 0.05}, "ground_state": {"method": "r²SCAN", "program": "our DFT code", "energy_above_hull_meV_per_atom": 0, "magnetic_order": "none"}, "notes_on_the_results": {"notes": ["The density has maxima away from the nuclei, whose 0.05 electrons per formula unit belong to no atom."]}, "run_times": {"this_property": ["Our DFT code, r²SCAN single point with Bader charges (9 atoms, 637 k-points): 78 s on 4 vCPUs (AMD EPYC)."]}}